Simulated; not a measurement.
{"formula": "Gd(OH)2Cl", "space_group": "P2_1/m", "property": "refractive index and optical absorption", "method": {"name": "r²SCAN by independent particles, moved to HSE06's gap, without excitons, local fields, phonons or spin–orbit coupling", "program": "dft", "known_error": "We have no test on magnets, and in our tests on 54 other crystals with direct gaps over 1.2 eV, it missed the refractive index measured below the gap by 3% on average."}, "notes": ["In a magnet one shift for all transitions is crude, and those within an ion's own shell, which colour many such crystals, are missing. r²SCAN misplaces the f levels of Gd, so the transitions from or to them are unreliable.", "The onsets share the error of HSE06's gap. In our tests on 19 crystals other than halides to which it gave over 6 eV, HSE06 missed the measured gap, mostly an edge of absorption, by 0.65 eV on average, and was usually too narrow.", "The remaining notes are on the crystal's structure and ground state.", "The gap in r²SCAN is typically 20 to 30% too narrow, by our tests.", "r²SCAN can choose the wrong magnetic order, or give one to a crystal that really has none."], "values": {"refractive_index_at_long_wavelengths": 1.8, "electronic_permittivity": 3.24, "refractive_index_at_589_nm": 1.82, "refractive_index_at_589_nm_by_polarisation": {"nearly perpendicular to the bc plane": 1.79, "along b": 1.83, "at 5° from c": 1.83}, "birefringence_at_long_wavelengths": 0.039, "birefringence_at_589_nm": 0.041, "abbe_number": 58, "onset_of_direct_absorption_at_1_per_μm_eV": 6.46, "onset_above_band_gap_eV": 0.09, "onset_of_direct_absorption_at_10_per_μm_eV": 6.8, "direct_absorption_at_589_nm_per_μm": 0, "efficiency_of_an_ideal_solar_cell_0.5_μm_thick_by_direct_absorption_percent": 0.0}, "structure": {"cell": {"a": 6.163, "b": 3.747, "c": 6.72, "beta": 110.95}, "sites": [["Gd", "2e", 0.1983, 0.25, 0.3741], ["O", "2e", 0.0652, 0.25, 0.6629], ["O", "2e", 0.6016, 0.25, 0.4158], ["H", "2e", 0.181, 0.25, 0.805], ["H", "2e", 0.6164, 0.25, 0.2775], ["Cl", "2e", 0.7435, 0.25, 0.9369]], "relaxed_in": "r²SCAN", "starting_structure": "a measured one from the Crystallography Open Database"}, "ground_state": {"method": "r²SCAN", "program": "dft", "energy_above_hull_meV_per_atom": 0, "magnetic_order": "antiferromagnetic"}, "notes_on_the_results": {"notes": ["Every transition is moved up by 1.69 eV, which makes the least direct gap 6.37 eV, as in HSE06. That is also its band gap.", "The transition across r²SCAN's least direct gap is weak: its Kane energy 2|p|²/m is 0.13 eV, as a mean over polarisations. Several states lie at each end, and the Kane energy is summed over those at one end. The first transition at that point whose mean Kane energy is 1 eV or more lies 1.50 eV higher.", "The polarisations' onsets lie close together: their spread, from where one reaches 1 per μm to where all do, is 0.04 eV.", "Up to 13 eV, the mean ε₂, smoothed, has peaks of 0.68 at 7.0 eV and 5.9 at 10.0 eV."]}, "run_times": {"this_property": ["HSE06 single point with band energies (24 atoms, 24 k-points, bands at 7 k-points, spin-polarised): 73 s on 16 vCPUs (AMD EPYC).", "r²SCAN single point with independent-particle optics, 2 runs (24 atoms, 135 k-points, spin-polarised): 42 s (1 k-point for the optics, 91 empty bands) and 16 min (114 empty bands) on 16 vCPUs (AMD EPYC).", "Together these used 4.7 vCPU-hours."]}}